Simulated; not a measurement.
{"formula": "MgAu2HF11", "space_group": "P2_1/c", "property": "band gap", "method": {"name": "HSE06, without phonons or spin–orbit coupling, but for the values that name the coupling", "program": "dft", "known_error": "In our one test on a compound with trivalent Cu, Ag or Au, the mixed-valent AgO, HSE06's gap was a few tenths of an eV narrower than the measured one, though it often overstates other metals' gaps between d levels."}, "notes": ["If this gap lies between the filled and the empty d levels of Au, excitations within that shell can absorb light far below it.", "HSE06's band edges were sought on its k-mesh, at points where the ground state's bands lie at or near their edges, and where its own levels pointed to a narrower gap. So a place that symmetry doesn't fix is usually taken from those bands, and is only rough.", "The change that spin–orbit coupling makes to the gap is from HSE06 made self-consistent with it.", "HSE06's band edges weren't searched for again with the coupling, so its gap with that may really be narrower.", "Coordinates of k are in the reciprocal axes of the conventional cell."], "caution": "The crystal's structure or ground state is in some doubt; see the notes after the results.", "structure": {"cell": {"a": 5.28, "b": 15.342, "c": 10.131, "beta": 90.61}, "sites": [["Mg", "4e", 0.0271, 0.2319, 0.1062], ["Au", "4e", 0.2695, 0.0228, 0.2447], ["Au", "4e", 0.4737, 0.7178, 0.6426], ["H", "4e", 0.0157, 0.5916, 0.9288], ["F", "4e", -0.0216, 0.1499, 0.5317], ["F", "4e", 0.0075, 0.5072, 0.8699], ["F", "4e", 0.0437, 0.11, 0.1716], ["F", "4e", 0.1577, 0.7399, 0.7306], ["F", "4e", 0.1334, 0.562, 0.6268], ["F", "4e", 0.2144, 0.1948, 0.9479], ["F", "4e", 0.2959, 0.702, 0.4779], ["F", "4e", 0.3445, 0.2326, 0.6921], ["F", "4e", 0.407, 0.1076, 0.3642], ["F", "4e", 0.4789, 0.5523, 0.3777], ["F", "4e", 0.4794, 0.5648, 0.8179]], "relaxed_in": "r²SCAN+rVV10", "starting_structure": "a calculated one from the Materials Project"}, "values": {"band_gap_eV": 4.07, "gap_type": "indirect, but nearly direct", "valence_top_at": "Γ", "conduction_bottom_at": "near k = (0.47, 0, −0.26)", "least_direct_gap_eV": 4.09, "least_direct_gap_at": "zone-boundary point k = (0.5, 0, 0)", "band_gap_with_spin_orbit_eV": 3.92, "gap_type_with_spin_orbit": "direct, or nearly so", "least_direct_gap_with_spin_orbit_eV": 3.92}, "ground_state": {"method": "r²SCAN+rVV10", "program": "dft", "energy_above_hull_meV_per_atom": 5, "band_gap_eV": 2.48, "band_gap_with_spin_orbit_eV": 2.36, "magnetic_order": "none"}, "notes_on_the_results": {"notes": ["In hindsight, the test on AgO probably shows no error of HSE06's.", "The remaining notes are on the crystal's structure and ground state.", "The ground state's band edges weren't searched for again with spin–orbit coupling, so its gap with that may be too wide."]}, "run_times": {"this_property": ["HSE06 single point with band energies, 2 runs (60 atoms): 31 s (6 k-points, bands at 2 k-points) and 58 s (12 k-points, bands at 7 k-points) on 32 vCPUs (AMD EPYC).", "HSE06+SOC single point with band energies (60 atoms, 6 k-points, bands at 2 k-points): 3.6 min on 32 vCPUs (AMD EPYC).", "Together these used 2.7 vCPU-hours."]}}